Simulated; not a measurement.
{"formula": "MgTiIr2", "space_group": "Fm-3m", "property": "band gap under pressure", "method": {"name": "r²SCAN, from cells of slightly less and more volume with the shape and atoms relaxed, at 0 K", "program": "dft", "known_error": "In our tests of r²SCAN on nine mostly stiff crystals without moments, the gap's dE/d ln V was on average 1.0 eV from the measured one and its dE/dP 7 meV per GPa, though a soft crystal's error per GPa can be many times that."}, "notes": ["The remaining notes are on the crystal's structure and ground state.", "In an intermetallic compound, boride, carbide or silicide of a transition metal, the gap in r²SCAN can be too wide as well as too narrow.", "With spin–orbit coupling a gap in r²SCAN is usually too narrow, so it needn't be nearer the real one than the gap without."], "caution": "Some of these results are doubtful; see the notes after them.", "values": {"gap_slope_with_pressure_meV_per_GPa": 5.5, "gap_slope_with_log_volume_eV": -1.18, "least_direct_gap_slope_with_log_volume_eV": -0.82, "hydrostatic_bulk_modulus_GPa": 215}, "structure": {"cell": {"a": 6.153}, "sites": [["Mg", "4a", 0, 0, 0], ["Ti", "4b", 0.5, 0.5, 0.5], ["Ir", "8c", 0.25, 0.25, 0.25]], "relaxed_in": "r²SCAN", "starting_structure": "a calculated one from the Open Quantum Materials Database"}, "ground_state": {"method": "r²SCAN", "program": "dft", "energy_above_hull_meV_per_atom": 0, "band_gap_eV": 0.15, "band_gap_with_spin_orbit_eV": 0.0, "magnetic_order": "none"}, "notes_on_the_results": {"notes": ["With 1% less and more volume (steps of 0.01 in ln V), and the shape and atoms relaxed, the pressure changes by +2.20 and −2.10 GPa, which is a bulk modulus of 215 GPa.", "The r²SCAN gap changes by +12 meV when squeezed and by −12 meV when stretched, so dE/d ln V is −1.18 eV and dE/dP is 5.5 meV per GPa.", "The least direct gap changes by +8 meV when squeezed and by −8 meV when stretched, so its dE/d ln V is −0.82 eV and its dE/dP is 3.8 meV per GPa.", "A slope of under 1 eV in the volume is within the method's error, so even its sign is unsure.", "Spin–orbit coupling closes the gap in r²SCAN, so these values, which leave it out, may be far off."]}, "run_times": {"this_property": ["r²SCAN relaxation in a fixed cell, 3 runs (4 atoms, 9×9×9 k-mesh, 1 step): 5 s each on 4 vCPUs (AMD EPYC), summing to 15 s.", "r²SCAN single point with band energies, 2 runs (4 atoms, 7×7×7 k-mesh, bands at 73 k-points): 7 s each on 4 vCPUs (AMD EPYC).", "Together these used 1.9 vCPU-minutes."]}}